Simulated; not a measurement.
{"formula": "V2Fe3Si", "space_group": "P6_3/mmc", "property": "Bader charges", "method": {"name": "r²SCAN, with Bader's analysis of the density", "program": "our DFT code", "known_error": "In our tests on over 100 crystals, our DFT code's and VASP's mean charges of an element differed by 0.01 e in the median, and by about 0.3 e at most, in perchlorates, where our DFT code's match a calculation with all the electrons."}, "notes": ["A Bader charge is not an oxidation state: in a salt it's usually smaller, and in an alloy it also counts how the atoms share the space.", "Our own script averages the atoms' charges, and gives any maximum of the density on a bond between two like atoms of a non-metal or metalloid to those atoms.", "Electrons between the atoms, as in an electride, count as an atom's unless the density has a maximum there.", "The remaining notes are on the crystal's structure and ground state.", "r²SCAN puts the magnetic metals Cr, Fe and Co too low in energy beside many of their compounds, so one that has been made can seem unstable, most of all where that element is among its competing phases.", "r²SCAN can give a metal moments that are too large, or that the real one lacks, and can choose the wrong order."], "caution": "The crystal's structure or ground state is in some doubt; see the notes after the results.", "values": {"mean_charges_e": {"V": 0.97, "Fe": -0.45, "Si": -0.59}, "mean_basin_volumes_Å3": {"V": 10.7, "Fe": 12.4, "Si": 14.0}}, "structure": {"cell": {"a": 4.674, "c": 7.664}, "sites": [["V", "4f", "1/3", "2/3", 0.0624], ["Fe", "6h", 0.8284, 0.6568, 0.25], ["Si", "2a", 0, 0, 0]], "relaxed_in": "r²SCAN", "starting_structure": "a calculated one from the Alexandria database"}, "ground_state": {"method": "r²SCAN", "program": "our DFT code", "energy_above_hull_meV_per_atom": 86, "magnetic_order": "antiferromagnetic", "kind_of_order_is_decided_in_this_method": false}, "notes_on_the_results": {"notes": ["The remaining notes are on the crystal's structure and ground state.", "The magnetic order is undecided, since the lowest states are too close to rank with confidence."]}, "run_times": {"this_property": ["Our DFT code, r²SCAN single point with Bader charges (12 atoms, 847 k-points, spin-polarised): 49 s on 16 vCPUs (AMD EPYC)."]}}